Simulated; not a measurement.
{"formula": "Zn3NF3", "space_group": "Pm-3m", "property": "Bader charges", "method": {"name": "r²SCAN, with Bader's analysis of the density", "program": "our DFT code", "known_error": "In our tests on over 100 crystals, our DFT code's and VASP's mean charges of an element differed by 0.01 e in the median, and by about 0.3 e at most, in perchlorates, where our DFT code's match a calculation with all the electrons."}, "notes": ["A Bader charge is not an oxidation state: in a salt it's usually smaller, and in an alloy it also counts how the atoms share the space.", "Our own script averages the atoms' charges, and gives any maximum of the density on a bond between two like atoms of a non-metal or metalloid to those atoms.", "The remaining notes are on the crystal's structure and ground state.", "The gap in r²SCAN is typically 20 to 30% too narrow, by our tests."], "structure": {"cell": {"a": 4.242}, "sites": [["Zn", "3c", 0, 0.5, 0.5], ["N", "1b", 0.5, 0.5, 0.5], ["F", "3d", 0.5, 0, 0]], "relaxed_in": "r²SCAN", "starting_structure": "a calculated one from the Alexandria database"}, "values": {"mean_charges_e": {"Zn": 1.34, "N": -1.63, "F": -0.8}, "mean_basin_volumes_Å3": {"Zn": 8.9, "N": 12.7, "F": 12.3}}, "ground_state": {"method": "r²SCAN", "program": "our DFT code", "energy_above_hull_meV_per_atom": 50, "magnetic_order": "none"}, "notes_on_the_results": {"notes": ["The remaining notes are on the crystal's structure and ground state.", "The crystal lies 50 meV per atom above another structure of this formula, one from our own calculations in space group P-3m1."]}, "run_times": {"this_property": ["Our DFT code, r²SCAN single point with Bader charges (7 atoms, 500 k-points): 5 s on 4 vCPUs (AMD EPYC)."]}}